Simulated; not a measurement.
{"formula": "BaSr3Ca2Mo2O12", "space_group": "R3m", "property": "Seebeck coefficient against doping and temperature", "of": {"carriers": "electrons"}, "method": {"name": "Boltzmann equation at a constant relaxation time, on HSE06's bands with spin–orbit coupling, as our own script fitted them to its levels and r²SCAN's", "program": "The DFT code and BoltzTraP2 26.3.1", "known_error": "In our only tests with gaps over 1 eV in r²SCAN, on three oxides and TiCoSb, whose gaps reach 2.2 eV, it fell short of all 14 measured coefficients, typically by a third. Our checks add no k-points between the lines that a note describes, so a value can occasionally be off by several times what they show, above all where many bands cross near an edge, as in a supercell."}, "notes": ["Each mass is that of one parabolic band with as many electrons and the same conductivity or Seebeck coefficient.", "The values without an axis are for grains of all orientations side by side.", "While one sign of carrier conducts, the coefficient depends on how the relaxation time changes with energy, and not on its length. The second set of values has scattering in proportion to the density of states, which in doped crystals missed measurements by more, nearly always falling short, and sometimes had the wrong sign.", "The highest power factor is sought among the dopings of 10¹⁷ to 10²¹ per cm³ that give the coefficient the carriers' own sign, and leave the Fermi level within 0.5 eV of the gap.", "Doping only moves the Fermi level in the static crystal's bands, which is crude at 10²¹ per cm³. Phonon drag and polarons are left out, and whether the crystal can be so doped or so heated isn't calculated.", "The remaining notes are on the crystal's structure and ground state.", "The gap in r²SCAN is typically 20 to 30% too narrow, by our tests."], "values": {"net_doping_per_cm3": [1e+18, 1e+19, 1e+20, 1e+21], "seebeck_coefficient_microvolt_per_K": {"300 K": [-615, -417, -226, -81], "600 K": [-707, -509, -313, -132], "900 K": [-753, -555, -358, -167]}, "seebeck_coefficient_with_scattering_by_density_of_states_microvolt_per_K": {"300 K": [-564, -366, -177, -44], "600 K": [-651, -453, -257, -84], "900 K": [-700, -501, -304, -118]}, "seebeck_coefficient_by_axis_microvolt_per_K": {"a": {"300 K": [-614, -417, -226, -81], "600 K": [-707, -509, -313, -133], "900 K": [-754, -556, -358, -168]}, "c": {"300 K": [-615, -418, -227, -79], "600 K": [-707, -508, -312, -132], "900 K": [-752, -554, -356, -165]}}, "conductivity_over_relaxation_time_1e18_per_ohm_m_s": {"300 K": [0.029, 0.29, 2.9, 27], "600 K": [0.027, 0.27, 2.6, 24], "900 K": [0.023, 0.23, 2.3, 21]}, "conductivity_over_relaxation_time_by_axis_1e18_per_ohm_m_s": {"a": {"300 K": [0.03, 0.3, 2.9, 27], "600 K": [0.027, 0.27, 2.7, 24], "900 K": [0.024, 0.23, 2.3, 21]}, "c": {"300 K": [0.029, 0.29, 2.8, 26], "600 K": [0.026, 0.26, 2.6, 24], "900 K": [0.023, 0.23, 2.2, 20]}}, "fermi_level_above_the_conduction_band_bottom_eV": {"300 K": [-0.12, -0.06, 0.01, 0.13], "600 K": [-0.3, -0.18, -0.06, 0.1], "900 K": [-0.5, -0.32, -0.14, 0.07]}, "conductivity_mass_in_electron_masses": {"300 K": [0.96, 0.96, 0.97, 1.1], "600 K": [1.1, 1.1, 1.1, 1.2], "900 K": [1.2, 1.2, 1.2, 1.3]}, "seebeck_mass_in_electron_masses": {"300 K": [2.6, 2.6, 2.6, 2.8], "600 K": [2.6, 2.6, 2.6, 2.6], "900 K": [2.5, 2.5, 2.5, 2.4]}, "highest_power_factor_over_relaxation_time_1e10_W_per_m_K2_s": {"300 K": 18, "600 K": 44, "900 K": 59}, "doping_at_that_power_factor_per_cm3": {"300 K": 5e+20, "600 K": 7e+20, "900 K": 9e+20}, "seebeck_coefficient_at_that_power_factor_microvolt_per_K": {"300 K": -118, "600 K": -158, "900 K": -176}, "gap_of_these_bands_eV": 3.43}, "structure": {"cell": {"a": 5.842, "c": 28.94}, "sites": [["Ba", "3a", 0, 0, -0.0011], ["Sr", "3a", 0, 0, 0.2416], ["Sr", "3a", 0, 0, 0.4948], ["Sr", "3a", 0, 0, 0.7472], ["Ca", "3a", 0, 0, 0.1242], ["Ca", "3a", 0, 0, 0.6242], ["Mo", "3a", 0, 0, 0.3753], ["Mo", "3a", 0, 0, 0.8747], ["O", "9b", 0.1568, 0.8432, 0.3394], ["O", "9b", 0.1559, 0.8441, 0.8376], ["O", "9b", 0.1798, 0.8202, 0.58], ["O", "9b", 0.1822, 0.8178, 0.0823]], "relaxed_in": "r²SCAN", "starting_structure": "a calculated one from the Materials Project"}, "ground_state": {"method": "r²SCAN", "program": "dft", "energy_above_hull_meV_per_atom": 52, "magnetic_order": "none"}, "notes_on_the_results": {"notes": ["The bands are r²SCAN's, corrected by a fit to HSE06's own levels at 34 k-points. Near the edges the fit misses a point that is left out of it by about 1 meV, on average.", "The bands have a gap of 3.43 eV, against a gap of 2.46 eV in r²SCAN with spin–orbit coupling.", "Within 0.3 eV of their bottom, the conduction bands have minima at the zone-boundary point k = (0, 0.5, 1) (3 valleys) and at Γ (one valley, 0.23 eV higher). Here k is in the reciprocal axes of the conventional cell. Valleys with a barrier of under 15 meV between them count as one. Where two bands cross, the interpolation can make the crossing look like a valley.", "The sums count the calculated bands' states within 1.2 eV of the band edges, with BoltzTraP2's limit on the Fermi function's argument (fd._FD_XMAX) set to 60. For the second set, our script finds the mean squared velocity at each energy in bins of 0.005 meV, on up to eight randomly shifted k-meshes.", "BoltzTraP2 interpolated the bands from 319 k-points that symmetry leaves distinct, and misses further points near the edges by about 1 meV. The crystal's lattice planes lie up to 9.6 Å apart, so each k-point near a band edge was put on a line of 16 across the zone, at right angles to those planes. As a check, the sums were repeated with lines of half as many, and with a Fourier series that is smoother from one line to the next, each time with other random shifts. That changes the given tables of Seebeck coefficients and conductivities by 2% or less, with a coefficient's size taken as at least 86 μV/K and at most 500."]}, "run_times": {"this_property": ["r²SCAN+SOC single point with band energies, 4 runs (20 atoms, 32 k-points): from 8 s (bands at 4 k-points) to 98 s (bands at 66 k-points) on 16 vCPUs, summing to 2.9 min.", "Gaussian-process model of a hybrid's correction to the bands, 3 runs: 1 to 2 s each on 4 vCPUs (Intel Xeon), summing to 4 s.", "HSE06+SOC single point with band energies, 3 runs (20 atoms, 16 k-points, light settings): from 3.3 min (bands at 9 k-points) to 6.8 min (bands at 12 k-points) on 32 vCPUs (Intel Xeon), summing to 14 min.", "r²SCAN+SOC single point with band energies, 3 runs (20 atoms, 32 k-points, bands at 67 k-points): 81 s to 1.8 min each on 16 vCPUs (Intel Xeon), summing to 4.7 min.", "BoltzTraP2, band interpolation and Boltzmann transport, 3 runs (20 atoms, 40 bands): from 73 s (163 irreducible k-points) to 81 s (319 irreducible k-points) on 4 vCPUs (Intel Xeon), summing to 3.9 min.", "BoltzTraP2, band interpolation and search for valleys (20 atoms, 40 bands, 124 irreducible k-points): 6 s on 4 vCPUs (Intel Xeon).", "Together these used 9.7 vCPU-hours."]}}